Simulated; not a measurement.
{"formula": "PtBi2", "space_group": "Pbca", "property": "plasma frequency and Fermi velocity", "method": {"name": "r²SCAN+rVV10", "program": "The DFT code and BoltzTraP2 26.3.1", "known_error": "In our tests on 28 metals, its plasma frequencies missed the measured ones by 13% in the median and were mostly too high, most of all in the magnets Fe and FeSn, at 1.7 and 2.6 times the measured."}, "notes": ["BoltzTraP2 interpolated the bands from 2940 irreducible k-points. The sums over the Fermi surface are at 300 K, without spin–orbit coupling. The plasma frequency is Drude's, unscreened. All electrons are taken to have one mean free path λ, which isn't calculated. Correlations that make electrons heavier are left out."], "values": {"plasma_frequency_eV": 2.58, "rms_fermi_velocity_1e5_m_per_s": 5.31, "resistivity_times_mean_free_path_1e-16_ohm_m2": 41.3, "lowest_plasma_frequency_eV": 2.45, "highest_plasma_frequency_eV": 2.69, "resistivity_times_mean_free_path_along_best_axis_1e-16_ohm_m2": 38.9, "resistivity_times_mean_free_path_along_worst_axis_1e-16_ohm_m2": 43.5}, "structure": {"cell": {"a": 6.764, "b": 6.84, "c": 13.428}, "sites": [["Pt", "8c", 0.0028, 0.1651, 0.1295], ["Bi", "8c", 0.1271, 0.5372, 0.1851], ["Bi", "8c", 0.1397, 0.1946, 0.9351]], "relaxed_in": "r²SCAN+rVV10", "starting_structure": "a calculated one from the Materials Project"}, "ground_state": {"method": "r²SCAN+rVV10", "program": "dft", "energy_above_hull_meV_per_atom": 0, "magnetic_order": "none"}, "notes_on_the_results": {"notes": ["The plasma frequency is 2.69 eV along c, 2.57 along b and 2.45 along a, with a root mean square of 2.58. On their own k-mesh, these sums have 0.23 states per eV and atom at the Fermi level.", "The resistivity times λ is 38.9 × 10⁻¹⁶ Ω m² along c, 41.8 along b and 43.5 along a, with a harmonic mean of 41.3."]}, "run_times": {"this_property": ["r²SCAN+rVV10 single point with band energies, 16 runs (24 atoms, 64 k-points): from 30 s (bands at 36 k-points) to 3.0 min (bands at 588 k-points) on 16 vCPUs (AMD EPYC), summing to 32 min.", "BoltzTraP2, band interpolation and Boltzmann transport, 6 runs (24 atoms, 8 bands): from 2 s (36 irreducible k-points) to 60 s (2,940 irreducible k-points) on 4 vCPUs (AMD EPYC), summing to 79 s.", "Together these used 8.6 vCPU-hours."]}}